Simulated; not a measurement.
{"formula": "MgHg3Te4", "space_group": "Pmn2_1", "property": "Bader charges", "method": {"name": "r²SCAN+rVV10, with Bader's analysis of the density", "program": "our DFT code", "known_error": "In our tests on over 100 crystals, our DFT code's and VASP's mean charges of an element differed by 0.01 e in the median, and by about 0.3 e at most, in perchlorates, where our DFT code's match a calculation with all the electrons."}, "notes": ["A Bader charge is not an oxidation state: in a salt it's usually smaller, and in an alloy it also counts how the atoms share the space.", "Our own script averages the atoms' charges, and gives any maximum of the density on a bond between two like atoms of a non-metal or metalloid to those atoms.", "The values leave out spin–orbit coupling.", "The remaining notes are on the crystal's structure and ground state.", "The ground state's band edges weren't searched for again with spin–orbit coupling, so its gap with that may be too wide. The ground state's two gaps alone don't show whether spin–orbit coupling has inverted the bands.", "With spin–orbit coupling a gap in r²SCAN+rVV10 is usually too narrow, unless the bands are inverted, so it needn't be nearer the real one than the gap without."], "caution": "The crystal's structure or ground state is in some doubt; see the notes after the results.", "structure": {"cell": {"a": 9.175, "b": 7.948, "c": 7.549}, "sites": [["Mg", "2a", 0, 0.1667, 0], ["Hg", "2a", 0, 0.834, 0.5015], ["Hg", "4b", 0.2501, 0.6662, 0.0017], ["Te", "2a", 0, 0.1676, 0.3693], ["Te", "2a", 0, 0.8371, 0.8761], ["Te", "4b", 0.2475, 0.3315, 0.8764]], "relaxed_in": "r²SCAN+rVV10", "starting_structure": "a calculated one from the Alexandria database"}, "values": {"mean_charges_e": {"Mg": 1.59, "Hg": 0.19, "Te": -0.54}, "mean_basin_volumes_Å3": {"Mg": 7.7, "Hg": 29.6, "Te": 44.5}}, "ground_state": {"method": "r²SCAN+rVV10", "program": "our DFT code", "energy_above_hull_meV_per_atom": 18, "magnetic_order": "none"}, "notes_on_the_results": {"notes": ["The remaining notes are on the crystal's structure and ground state.", "In r²SCAN+rVV10, a gap as narrow as this crystal's is often half the real one, or less."]}, "run_times": {"this_property": ["Our DFT code, r²SCAN+rVV10 single point with Bader charges (16 atoms, 72 k-points): 21 s on 16 vCPUs (AMD EPYC)."]}}